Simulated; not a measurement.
{"formula": "Ca2Cu5Zn5", "space_group": "Pmmm", "property": "electric field gradients and quadrupole couplings", "method": {"name": "r²SCAN", "program": "dft", "known_error": "In our tests on 74 crystals, 83 quadrupole couplings of various elements lay typically 10% from the measured ones, and within 25% four times in five, though small ones can be far off."}, "notes": ["The gradients are for atoms at rest. Vzz is the tensor's principal value of largest size. A coupling is the size of eQVzz/h, for the isotope's tabulated quadrupole moment Q (Stone, IAEA, INDC(NDS)-0833, 2021). A site's number counts its element's sites in the structure's order."], "caution": "Some of these results are doubtful; see the notes after them.", "values": {"sites": {"Ca1": {"Vzz_1e21_V_per_m2": 1.41, "asymmetry": 0.17, "isotope": "43Ca", "quadrupole_coupling_size_MHz": 1.39, "highest_NQR_line_MHz": 0.298}, "Ca2": {"Vzz_1e21_V_per_m2": 1.75, "asymmetry": 0.22, "isotope": "43Ca", "quadrupole_coupling_size_MHz": 1.73, "highest_NQR_line_MHz": 0.368}, "Cu1": {"Vzz_1e21_V_per_m2": 4.08, "asymmetry": 0.53, "Vzz_axis": "along b", "isotope": "63Cu", "quadrupole_coupling_size_MHz": 21.7, "highest_NQR_line_MHz": 11.3}, "Cu2": {"Vzz_1e21_V_per_m2": 3.46, "asymmetry": 0.3, "Vzz_axis": "at 87° to its shortest bond (to Zn)", "isotope": "63Cu", "quadrupole_coupling_size_MHz": 18.4, "highest_NQR_line_MHz": 9.33}, "Zn1": {"Vzz_1e21_V_per_m2": 3.93, "asymmetry": 0.39, "isotope": "67Zn", "quadrupole_coupling_size_MHz": 11.6, "highest_NQR_line_MHz": 3.38}, "Zn2": {"Vzz_1e21_V_per_m2": -4.61, "asymmetry": 0.02, "isotope": "67Zn", "quadrupole_coupling_size_MHz": 13.6, "highest_NQR_line_MHz": 4.08}, "Zn3": {"Vzz_1e21_V_per_m2": -3.89, "asymmetry": 0.55, "isotope": "67Zn", "quadrupole_coupling_size_MHz": 11.5, "highest_NQR_line_MHz": 3.27}}}, "structure": {"cell": {"a": 4.059, "b": 5.174, "c": 9.059}, "sites": [["Ca", "1a", 0, 0, 0], ["Ca", "1g", 0, 0.5, 0.5], ["Cu", "1d", 0.5, 0, 0.5], ["Cu", "4v", 0.5, 0.2479, 0.2511], ["Zn", "1f", 0.5, 0.5, 0], ["Zn", "2q", 0, 0, 0.3333], ["Zn", "2r", 0, 0.5, 0.1737]], "relaxed_in": "r²SCAN", "starting_structure": "a calculated one from the Alexandria database"}, "ground_state": {"method": "r²SCAN", "program": "dft", "energy_above_hull_meV_per_atom": 4, "magnetic_order": "none"}, "notes_on_the_results": {"notes": ["By Löwdin's projections, Cu1's d orbitals hold 9.80 electrons, and dxy + dx²−y² − (dxz + dyz)/2 − dz² is −0.02, with z along the axis of Vzz; Cu2's d orbitals hold 9.80 electrons, and dxy + dx²−y² − (dxz + dyz)/2 − dz² is −0.02, with z along the axis of Vzz. These counts move charge from anions to cations, so they compare only between sites with like neighbours, and to about 0.03 electron. A positive imbalance makes Vzz more positive, but uneven p orbitals, which aren't counted, often outweigh it.", "At Ca1, Ca2, Zn1, Zn2 and Zn3, a coarser mesh of k-points may change the gradient by up to a quarter, or by 0.04 × 10²¹ V/m² where it is small."]}, "run_times": {"this_property": ["r²SCAN single point with electric field gradients (12 atoms, 990 k-points): 58 s on 16 vCPUs (Intel Xeon).", "r²SCAN single point with electric field gradients (12 atoms, 448 k-points): 74 s on 4 vCPUs (Intel Xeon).", "r²SCAN single point (12 atoms, 448 k-points): 77 s on 4 vCPUs (Intel Xeon).", "Together these used 26 vCPU-minutes."]}}